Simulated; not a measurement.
{"formula": "C11H11Br2NO5", "space_group": "P-1", "property": "spin–orbit splittings at the band edges", "method": {"name": "r²SCAN with spin–orbit coupling", "program": "dft", "known_error": "In our tests on 11 semiconductors with no atom heavier than tellurium, r²SCAN's split-off energies were typically 5% under the measured ones (in Carrier and Wei, arXiv:cond-mat/0403409), while its gaps are usually too narrow, and its spin splittings have had only one test against measurement (Sakano et al., arXiv:1205.3005)."}, "notes": ["The bands, and so the gap, were made self-consistent with spin–orbit coupling, with no atom moved.", "The crystal has an inversion, which with time reversal keeps every level twofold, so no band's spins are split.", "Coordinates of k are in the reciprocal axes of the conventional cell.", "The remaining notes are on the crystal's structure and ground state.", "In a crystal of molecules, the gap in r²SCAN+rVV10 was typically 35 to 45% narrower than by G₀W₀ in our tests."], "values": {"r²SCAN_gap_without_the_coupling_eV": 2.13, "r²SCAN_gap_with_the_coupling_eV": 2.13, "valence_top_at": "zone-boundary point k = (0, 0.5, 0)", "conduction_bottom_at": "near k = (0.5, 0.08, −0.04)", "valence_spin_splitting_meV": 0, "valence_spin_splitting_coefficient_α_eV_Å": 0, "conduction_spin_splitting_meV": 0, "conduction_spin_splitting_coefficient_α_eV_Å": 0}, "structure": {"cell": {"a": 6.376, "b": 10.411, "c": 10.999, "alpha": 64.72, "beta": 78.6, "gamma": 79.47}, "sites": [["C", "2i", -0.0189, 0.0126, 0.3223], ["C", "2i", 0.0911, 0.1972, 0.6833], ["C", "2i", 0.0885, 0.6913, 0.3631], ["C", "2i", 0.0937, 0.6261, 0.1748], ["C", "2i", 0.1464, 0.3178, 0.8264], ["C", "2i", 0.1717, 0.6025, 0.3029], ["C", "2i", 0.1988, 0.2009, 0.7752], ["C", "2i", 0.2377, 0.7146, 0.0467], ["C", "2i", 0.2769, 0.6218, 0.9708], ["C", "2i", 0.3906, 0.6524, 0.8326], ["C", "2i", 0.4158, 0.1792, 0.3542], ["H", "2i", 0.0232, 0.9255, 0.7865], ["H", "2i", 0.0831, 0.9199, 0.6228], ["H", "2i", 0.147, 0.9697, 0.3406], ["H", "2i", 0.1569, 0.8201, 0.9915], ["H", "2i", 0.2144, 0.3528, 0.9743], ["H", "2i", 0.2365, 0.4074, 0.7549], ["H", "2i", 0.3071, 0.5225, 0.3351], ["H", "2i", 0.2593, 0.2429, 0.3492], ["H", "2i", 0.3899, 0.729, 0.0688], ["H", "2i", 0.3996, 0.0668, 0.3874], ["H", "2i", 0.5029, 0.1944, 0.4219], ["O", "2i", 0.1105, 0.4862, 0.1644], ["O", "2i", 0.1538, 0.1009, 0.6263], ["O", "2i", 0.2048, 0.2694, 0.9569], ["O", "2i", 0.4128, 0.5725, 0.7754], ["O", "2i", 0.4644, 0.7791, 0.7801], ["N", "2i", 0.2097, 0.4986, 0.0389], ["Br", "2i", 0.2016, 0.6723, 0.5178], ["Br", "2i", 0.4447, 0.0728, 0.8282]], "relaxed_in": "r²SCAN+rVV10", "starting_structure": "a measured one from the Crystallography Open Database"}, "ground_state": {"method": "r²SCAN+rVV10", "program": "dft", "energy_above_hull_meV_per_atom": 393, "magnetic_order": "none"}, "notes_on_the_results": {"notes": ["Without the coupling, neither edge is a threefold level that lies clear of the other bands, so no split-off energy is given.", "The remaining notes are on the crystal's structure and ground state.", "Its volume ends 6% smaller than in the measured structure from which it began. The calculation leaves out thermal and zero-point expansion."]}, "run_times": {"this_property": ["r²SCAN single point, 2 runs (60 atoms): 14 s (18 k-points) and 32 s (72 k-points) on 16 vCPUs (Intel Xeon).", "r²SCAN single point with band energies, 3 runs (60 atoms, 18 k-points): from 15 s (bands at 15 k-points) to 49 s (bands at 82 k-points) on 16 vCPUs (Intel Xeon), summing to 84 s.", "r²SCAN+SOC single point with band energies (60 atoms, 18 k-points, with a search for the band edges over many further k-points): 68 s on 16 vCPUs (Intel Xeon).", "Together these used 53 vCPU-minutes."]}}